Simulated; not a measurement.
{"step": "Co(iPr-amd)* → Co* + iPr-amd*", "abbreviations": {"iPr-amd": "N,N'-diisopropylacetamidinate, C8H17N2"}, "face": "Co(0001)", "about": "Part of a network of reactions for the thermal atomic layer deposition of Co on itself. The slab was cut from the crystal at rev-vdW-DF2's lattice (a = 2.478, c = 4.003 Å), and is 6.0 Å thick, with its lowest 50% of atoms held. It's a magnet in rev-vdW-DF2, with up to 1.7 μB on an atom, and the learned potentials that proposed its structures take no spin. In rev-vdW-DF2's tests of this slab with Cl, CO and an adatom, a finer k-mesh than the energies' moved an energy of adsorption by up to 0.02 eV (1.2%), a wider cell (where the site was the same) by 0.01 eV (0.7%), and more held layers by 0.02 eV (0.9%), where the percentages are of those energies' mean size. r²SCAN+rVV10 makes the clean slab a stronger magnet than rev-vdW-DF2 does (1.80 μB an atom against 1.67), and can stand apart on it: counted from CH₄ and H₂, it puts a C atom 0.67 eV higher, against at most 0.13 on the pure metals without spin.", "method": "Plane-wave PAW DFT in our DFT code. rev-vdW-DF2 made the structures and vibrations, from starts that learned potentials proposed, and r²SCAN+rVV10, optB88-vdW and RPBE are single points on those structures. optB88-vdW is close kin to rev-vdW-DF2, so their agreement shows little, and RPBE has no dispersion, so it binds large fragments too weakly. A star marks what is adsorbed. Each fragment is alone in its cell on a clean face, where a film that grows is crowded and rough. Energies are electronic, with no zero-point energy unless they say so. The slab is Co100, with its lowest 50 atoms held, in a cell of 1.33 nm² by 22.5 Å, with a dipole correction. Its k-mesh is 2×2 shifted for structures and 2×2 shifted for energies, which are extrapolated from a Gaussian smearing of 0.2 eV. Each energy had a search for lower electronic states. rev-vdW-DF2's also tested for a magnet, and the other methods have spin only where it found one. Wavenumbers are with the slab held still, so by the reduced mass the stretch of a bond to one of its atoms is too low, by up to about half where that atom is much the lighter. Reactants and products are each at their lowest found, and apart, from runs that aren't among those timed here. Atoms count as bonded within 1.22 times the sum of their covalent radii plus 0.1 Å, and hollows of different stacking aren't told apart.", "search": "The learned potential PET-MAD began 32 scans, and refined the lowest, which it also tried at 24 other places. Another learned potential climbed from 32 copies of the lowest tops. DFT tried 3 of the lowest paths, and a lower one may exist. Moves between sites and conformers are taken to be faster than the step. One calculator jumped between all these structures, which is the likely cause of any warning on its trajectory's energy.", "known_errors": ["Against 15 barriers of small molecules on Ru, Rh, Ir and NiAl, derived from measurements (three are those of functionals that match molecular beams, one of them RPBE), the mean absolute error was 0.41 eV (46% of the mean size) in rev-vdW-DF2, 0.50 (55%) in r²SCAN+rVV10, 0.35 (39%) in optB88-vdW and 0.16 (18%) in RPBE. On average rev-vdW-DF2 put the 7 from the gas 0.56 eV (77%) too low, the 5 splittings on the surface 0.29 eV (31%) too low and the 3 recombinations 0.28 eV (22%) too high. In rev-vdW-DF2, 29 differences between them of over 0.2 eV (0.87 on average) were 58% off, and 86% had the right sign. So rev-vdW-DF2 missed our pass mark (0.2 eV and 25%, with differences under 50% off and 85% right in sign). RPBE met it. Trends between faces are barely tested. No measured case had a halogen, a precursor or a large ligand, or was on Mo or a silicide.", "In all 26 whole reactions that were checked against tabulated enthalpies (of metal halides, carbonyls and RuO₄), all four methods put the way from the gaseous precursor to the film too far uphill, by a mean 1.6 to 1.9 eV a molecule (47% to 57% of the mean size). Their spread doesn't show this error, and how it's shared among the steps is unknown.", "A random 162 steps were searched again on PET-MAD alone, about three times as hard and from another seed. In rev-vdW-DF2 its top was over 0.1 eV lower (about 14% of a typical barrier) in 24, and that much higher in 11. Only 10 of the lower ones were converged saddles that lead to the products, and those were at most 0.5 eV lower.", "As a test of the program alone, VASP made r²SCAN+rVV10 single points on the same structures for 1099 steps of smaller fragments without spin. Its barriers differed from our DFT code's by a mean 0.004 eV (0.6% of their mean size), and by at most 0.03."], "outcome": "The top is a saddle that was converged on DFT's forces, with a negative curvature along its mode. DFT relaxations from its two sides gave the structures before and after it. Those could stop at 0.05 eV/Å, so either may be a shelf and no true minimum.", "top_above_the_reactants_eV": {"rev-vdW-DF2": 0.55, "r²SCAN+rVV10": 0.55, "optB88-vdW": 0.57, "RPBE": 0.85, "range": "0.30 eV, 48% of their mean size (0.02 eV without RPBE)"}, "reaction_energy_eV": {"rev-vdW-DF2": 0.1, "r²SCAN+rVV10": 0.1, "optB88-vdW": 0.12, "RPBE": 0.16, "range": "0.06 eV, 50% of their mean size (0.02 eV without RPBE)", "signs": "agree"}, "rates": {"about": "By transition-state theory, at kT/h over the highest in free energy of the top and the two sides, with no tunnelling, diffusion or count of equivalent paths. Where two fragments meet, a constant is per site, and is to be multiplied by both coverages. The adsorbate's atoms vibrate harmonically on a rigid slab, with imaginary modes and those under 50 cm⁻¹ raised to that, which understates the entropy of what is loosely bound.", "°C": [200, 300, 400], "forward": {"rev-vdW-DF2_zero_point_change_to_the_top_eV": -0.03, "rev-vdW-DF2_prefactor_over_the_top_at_300_°C_per_s": "2.9e+12", "log10_rate_constant_per_s": {"rev-vdW-DF2": [6.9, 7.9, 8.6], "r²SCAN+rVV10": [6.8, 7.8, 8.5], "optB88-vdW": [6.7, 7.7, 8.4], "RPBE": [3.7, 5.3, 6.4], "range": [3.2, 2.6, 2.2], "range_without_RPBE": [0.2, 0.2, 0.2]}}, "backward": {"rev-vdW-DF2_zero_point_change_to_the_top_eV": -0.04, "rev-vdW-DF2_prefactor_over_the_top_at_300_°C_per_s": "1.8e+12", "log10_rate_constant_per_s": {"rev-vdW-DF2": [7.8, 8.6, 9.2], "r²SCAN+rVV10": [7.8, 8.6, 9.1], "optB88-vdW": [7.9, 8.7, 9.2], "RPBE": [5.3, 6.5, 7.4], "range": [2.6, 2.2, 1.8], "range_without_RPBE": [0.1, 0.1, 0.1]}}}, "in_rev-vdW-DF2": {"apart": {"Co(iPr-amd)*": "Co to 3 Co; N to 2 Co", "Co*": "Co to 3 Co", "iPr-amd*": "N to 2 Co; H to 1 Co; N to 1 Co"}, "along_the_path": {"before": {"eV_against_the_top_on_the_structures_mesh": -0.55, "parting_Co1–N7_Å": 1.96, "bonded": "Co to 3 Co; N to 2 Co"}, "top": {"eV_against_the_top_on_the_structures_mesh": 0.0, "parting_Co1–N7_Å": 2.61, "bonded": "Co to 3 Co; N to 1 Co; N to 2 Co"}, "after": {"eV_against_the_top_on_the_structures_mesh": -0.04, "parting_Co1–N7_Å": 3.33, "bonded": "Co to 4 Co; N to 1 Co; N to 2 Co"}}, "at_the_top": {"bonds_to_the_slab_Å": {"Co1–Co(s)": [2.17, 2.29, 2.29], "N7–Co(s)": [2.06], "N18–Co(s)": [2.07, 2.16]}, "own_bonds_Å": {"C2–C6": 1.51, "C6–N7": 1.33, "N7–C8": 1.49, "C8–C10": 1.53, "C8–C14": 1.52, "C6–N18": 1.38, "N18–C19": 1.5, "C19–C21": 1.53, "C19–C25": 1.53}, "bader_charge_e": -0.37, "bader_charges_e": {"Co1": 0.16, "C2": 0.01, "C6": 0.92, "N7": -1.11, "C8": 0.34, "C10": 0.0, "C14": 0.01, "N18": -1.07, "C19": 0.31, "C21": 0.01, "C25": 0.01}, "work_function_eV": {"clean": 5.22, "with_it": 3.71}, "d_band_centre_of_the_bonded_atoms_when_clean_eV": -1.39, "moment_of_the_cell_μB": {"clean": 165.6, "with_it": 167.09}, "largest_move_of_a_slab_atom_Å": 0.22, "wavenumbers_cm-1": "32i 65 72 75 83 113 126 132 144 151 160 179 195 213 235 238 252 265 281 302 342 374 405 421 461 479 514 539 662 748 791 858 881 888 902 925 928 978 997 1009 1083 1093 1104 1117 1135 1149 1198 1275 1295 1329 1333 1338 1352 1352 1359 1382 1391 1407 1409 1413 1417 1426 1427 1433 1439 1450 1469 2599 2814 2819 2905 2910 2918 2946 2963 2974 2978 2982 2996 3006 3014 3014 3039 3085", "structure_Å": "Co1 0.00 0.00 1.69; C2 1.64 3.35 3.87; H3 2.64 3.14 4.25; H4 1.61 4.41 3.60; H5 0.92 3.20 4.69; C6 1.30 2.54 2.64; N7 2.05 1.52 2.25; C8 3.04 0.97 3.22; H9 2.65 1.18 4.23; C10 4.42 1.61 3.10; H11 4.39 2.70 3.06; H12 5.06 1.29 3.94; H13 4.93 1.26 2.18; C14 3.12 -0.55 3.11; H15 2.13 -1.02 3.18; H16 3.58 -0.87 2.15; H17 3.77 -0.94 3.91; N18 0.23 2.92 1.86; C19 -0.95 3.52 2.57; H20 -1.74 3.61 1.77; C21 -1.59 2.53 3.55; H22 -2.55 2.93 3.90; H23 -0.95 2.34 4.43; H24 -1.79 1.57 3.04; C25 -0.82 4.93 3.15; H26 -0.47 4.95 4.18; H27 -0.16 5.56 2.53; H28 -1.82 5.40 3.13; Co(s) -1.51 -0.57 0.07; Co(s) 1.07 -0.65 -0.08; Co(s) -0.27 1.69 0.16; Co(s) 2.27 1.49 0.20; Co(s) 0.96 3.76 0.11"}}, "notes": ["Whatever has over nine atoms other than H is in a wider cell than the rest. Each energy is taken against its own cell's clean slab."], "run_times": ["a search for a fragment's poses with the learned potential PET-MAD (128 atoms): 1,479 s on 16 vCPUs (Intel Xeon).", "a search for a step's saddles with the learned potential PET-MAD (128 atoms): 3,124 s on 16 vCPUs (Intel Xeon).", "rev-vdW-DF2 search for a saddle and its ends in our DFT code, with the learned potential PET-MAD choosing the steps, 2 runs (128 atoms): 3,606 to 7,230 s each on 16 vCPUs (AMD EPYC, Intel Xeon).", "rev-vdW-DF2 relaxation of a slab in our DFT code (100 atoms): 225 s on 16 vCPUs (AMD EPYC).", "rev-vdW-DF2 single point on a slab in our DFT code, with a search for lower electronic states, 3 runs (100 to 128 atoms): 259 to 602 s each on 16 vCPUs (AMD EPYC, Intel Xeon).", "r²SCAN+rVV10 single point on a slab in our DFT code, with a search for lower electronic states, 2 runs (100 to 128 atoms): 455 to 872 s each on 16 vCPUs (AMD EPYC).", "optB88-vdW single point on a slab in our DFT code, with a search for lower electronic states, 2 runs (100 to 128 atoms): 285 to 302 s each on 16 vCPUs (AMD EPYC).", "RPBE single point on a slab in our DFT code, with a search for lower electronic states, 2 runs (100 to 128 atoms): 281 to 315 s each on 16 vCPUs (AMD EPYC).", "searches for saddles and their ends with a learned potential, and not DFT (128 atoms): 13 s on one shared H100.", "rev-vdW-DF2 force constants of an adsorbate by finite differences in our DFT code, 5 runs (128 atoms): 1,546 to 4,478 s each on 16 vCPUs (AMD EPYC, Intel Xeon)."]}